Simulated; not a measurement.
{"formula": "Co3PdPt4", "space_group": "Cmmm", "property": "orbital make-up of the electronic states", "method": {"name": "r²SCAN, with Löwdin's projections of the states", "program": "our DFT code", "known_error": "In our tests on 61 crystals, our DFT code and VASP agreed within 0.05 eV on a centre and 1 point on a share nine times in ten, but another choice of orbitals often changes a share by 10 to 60% of itself, and typically moves a centre by 0.1 eV, or by 0.3 for an early metal's d and 0.7 for a metal's p."}, "notes": ["Our DFT code projects the states on free atoms' orbitals, made orthogonal by Löwdin's method, and our own script averages over energy, so counts and shares are approximate.", "A shell's centre is the mean energy of the middle 80% of its filled states, over all its element's atoms, and its marks are the means around their 10% and 90% points. Its count includes its share of the bonds, so a formally empty shell has one too.", "Energies are from the Fermi level, and states are counted down to −12 eV. A shell may have gaps between its marks, so its centre is a mean and needn't be a level. Weight in a distant band can pull a mark far out, and the centre too.", "Densities of states are of both spins, and are converged to about 5%, except beside narrow peaks and in dips. Those at the Fermi level are averaged over about 0.1 eV, so beside a steep edge they take in its tail.", "The rest of the states lies in shells that aren't named, such as most elements' outer s, or in no orbital, as between the atoms. Most metals' empty p shells aren't projected on, so their neighbours' counts and shares take in part of that weight.", "These states are calculated without spin–orbit coupling, which would split Pt 5d.", "The remaining notes are on the crystal's structure and ground state.", "r²SCAN puts the magnetic metals Cr, Fe and Co too low in energy beside many of their compounds, so one that has been made can seem unstable, most of all where that element is among its competing phases.", "r²SCAN can give a metal moments that are too large, or that the real one lacks, and can choose the wrong order."], "structure": {"cell": {"a": 7.576, "b": 7.731, "c": 3.806}, "sites": [["Co", "2a", 0, 0, 0], ["Co", "4j", 0, 0.2485, 0.5], ["Pd", "2b", 0.5, 0, 0], ["Pt", "4e", 0.25, 0.25, 0], ["Pt", "4h", 0.2379, 0, 0.5]], "relaxed_in": "r²SCAN", "starting_structure": "a calculated one from the Open Quantum Materials Database"}, "values": {"filled_shells": {"Co 3d": {"electrons_per_atom": 7.6, "centre_eV": -2.69, "lower_mark_eV": -5.1, "upper_mark_eV": -0.6}, "Pd 4d": {"electrons_per_atom": 9.3, "centre_eV": -3.21, "lower_mark_eV": -5.7, "upper_mark_eV": -1.0}, "Pt 5d": {"electrons_per_atom": 9.0, "centre_eV": -3.54, "lower_mark_eV": -5.9, "upper_mark_eV": -1.0}}, "states_at_the_fermi_level_per_eV_per_atom": 0.63, "mean_states_per_eV_per_atom_in_ranges_from_the_fermi_level": {"−1.5 to 0 eV": 1.28, "−0.3 to 0 eV": 0.82, "0 to 0.3 eV": 0.62, "0 to 1.5 eV": 0.79}, "shares_at_the_fermi_level_percent": {"Co 3d": 44, "Pt 5d": 31, "Pd 4d": 10, "the rest": 15}, "states_at_the_fermi_level_per_eV_per_atom_of_its_element": {"Co 3d": 0.74, "Pd 4d": 0.49, "Pt 5d": 0.39}}, "ground_state": {"method": "r²SCAN", "program": "our DFT code", "energy_above_hull_meV_per_atom": 19, "magnetic_order": "ferromagnetic"}, "notes_on_the_results": {"notes": ["Within 1.5 eV of the Fermi level the density of states, per eV and atom and averaged over about 0.1 eV, is highest (1.74) at −1.35 eV. Within 1.5 eV of the Fermi level it is lowest (0.49) at the upper end of that range."]}, "run_times": {"this_property": ["Our DFT code, r²SCAN single point with density of states (8 atoms, 441 k-points, 2,448-point k-mesh for the density of states, spin-polarised): 56 s on 16 vCPUs (AMD EPYC)."]}}